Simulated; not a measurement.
{"formula": "SrMn3(PO4)3", "space_group": "Imma", "property": "effective masses", "method": {"name": "r²SCAN+U without spin–orbit coupling or phonons, as the bare bands' conductivity masses, averaged over each edge's carriers at 300 K", "program": "The DFT code and BoltzTraP2 26.3.1"}, "notes": ["A carrier's mass is the harmonic mean over directions.", "The distance to the next band is the least at one k-point, among the states within 0.1 eV of the edge.", "The moments are held in their order, which a real crystal may have lost at 300 K. Another order, even of nearly the same energy, can halve or double a heavy mass.", "Values are capped at 50 mₑ. A heavier mass is only rough, and the interpolation's noise can make it far too light.", "These masses can depend strongly on the U, and with the same U two codes differed by a quarter in one of our tests. Real carriers in such a crystal may hop as small polarons, which are left out.", "The remaining notes are on the crystal's structure and ground state.", "In our tests on oxides of divalent Mn or Ni, the gap in r²SCAN with a U was mostly too narrow, by up to 1.8 eV.", "r²SCAN+U can choose the wrong magnetic order, or give one to a crystal that really has none."], "caution": "Some of these results are doubtful; see the notes after them.", "values": {"electron_mass_mₑ": 1.3, "electron_masses_by_direction_mₑ": {"along a": 0.74, "along c": 1.0, "along b": "over 50"}, "electron_density_of_states_mass_mₑ": 1.9, "effective_density_of_conduction_states_at_300_K_per_cm3": 6.5e+19, "distance_to_the_next_conduction_band_of_its_spin_eV": 0.74, "hole_mass_mₑ": 8.4, "hole_masses_by_direction_mₑ": {"along c": 4.6, "along a": 7.2, "along b": "over 50"}, "hole_density_of_states_mass_mₑ": 11, "effective_density_of_valence_states_at_300_K_per_cm3": 8.8e+20, "distance_to_the_next_valence_band_of_its_spin_eV": 0.0}, "structure": {"cell": {"a": 10.303, "b": 13.914, "c": 6.633}, "sites": [["Sr", "4e", 0, 0.25, 0.3948], ["Mn", "4a", 0, 0, 0], ["Mn", "8g", 0.25, 0.6323, 0.25], ["P", "4e", 0, 0.25, 0.9087], ["P", "8g", 0.25, 0.0734, 0.25], ["O", "8h", 0, 0.1604, 0.0411], ["O", "8i", 0.1173, 0.25, 0.7614], ["O", "16j", 0.1387, -0.0006, 0.1983], ["O", "16j", 0.2053, 0.1338, 0.4279]], "relaxed_in": "r²SCAN+U (U = 1.7 eV on Mn)", "starting_structure": "a measured one from the Crystallography Open Database"}, "ground_state": {"method": "r²SCAN+U", "program": "dft", "energy_above_hull_meV_per_atom": 0, "magnetic_order": "antiferromagnetic"}, "notes_on_the_results": {"notes": ["Electrons: 0.74 mₑ along a, 1.03 along c and over 1100 along b, with a harmonic mean of 1.29. Their density-of-states mass, with all bands and valleys, is 1.89 mₑ. At the edge's own wavevector, the next band of its spin lies 0.96 eV higher. Among the states within 0.1 eV of the edge, that vertical distance falls to about 0.74 eV.", "Holes: 4.62 mₑ along c, 7.20 along a and over 890 along b, with a harmonic mean of 8.42. Their density-of-states mass, with all bands and valleys, is 10.7 mₑ. At the edge's own wavevector, the next band of its spin lies 0.18 eV lower. Among the states within 0.1 eV of the edge, that vertical distance falls to zero.", "The gap of these bands, 0.56 eV, is well under HSE06's, 1.68, but HSE06 can overstate the gaps of such compounds, so either may be the nearer.", "The real crystal may be a metal, without these band edges.", "The magnetic cell is twice as large as the crystal's primitive cell. That folds the bands, so the next band can be the same one, brought from another wavevector."], "on_the_method": {"known_error": "We have no test on magnets or on bands as narrow as its holes', whose masses depend strongly on the functional and the U, and whose real carriers often hop as small polarons."}}, "run_times": {"this_property": ["r²SCAN+U single point with band energies, 10 runs (76 atoms, 48 k-points, spin-polarised): from 81 s (bands at 2 k-points) to 6.5 min (bands at 123 k-points) on 16 vCPUs (AMD EPYC), summing to 41 min.", "BoltzTraP2, band interpolation and Boltzmann transport (76 atoms, 20 bands, 362 irreducible k-points): 7 s on 4 vCPUs (Intel Xeon).", "Together these used 11 vCPU-hours."]}}